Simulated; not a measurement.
{"formula": "LiTl2HgCl5", "space_group": "Cmc2_1", "property": "relaxed structure and formation energy", "method": {"name": "r²SCAN+rVV10", "program": "our DFT code"}, "notes": ["A learned potential took the relaxation's first steps, and DFT finished it. No distortion of lower symmetry was looked for, except any that an order of spins or orbitals brings, so the crystal may be unstable against one.", "The values with spin–orbit coupling rest on a further run, with no atom moved. All the others leave it out. In our tests on six compounds, our DFT code and VASP differed by 0.01 eV per atom on average in the coupling's effect on the formation energy.", "The hull is built from a list of measured and predicted phases of these elements, in the same method. Most of those were relaxed by a learned potential and then loosely by DFT, which in a few left the potential's cell as it was.", "Without spin–orbit coupling, which lowers free atoms of Tl, Pb, Bi and Po, the cohesive energy is too high.", "A label such as Tl1 counts that element's sites, in the structure's order.", "The formation energy is relative to bcc Li, hcp Tl, solid Hg and Cl₂ molecules.", "Our list of phases has no other structure of this formula, so none was compared.", "Without spin–orbit coupling, the gap in r²SCAN+rVV10 of a halide of Tl or Pb is typically about 10% too narrow."], "values": {"formation_energy_eV_per_atom": -1.288, "energy_above_hull_meV_per_atom": 24, "cohesive_energy_eV_per_atom": 2.8, "band_gap_eV": 2.15, "gap_is_direct": true, "least_direct_gap_eV": 2.15, "density_g_per_cm3": 5.6, "volume_Å3_per_atom": 26.15, "magnetic_order": "none", "formation_energy_with_spin_orbit_eV_per_atom": -1.243, "band_gap_with_spin_orbit_eV": 2.13, "least_direct_gap_with_spin_orbit_eV": 2.13, "dimensions_of_bonding": 3, "is_polar": true, "nearest_neighbours_Å": {"Li–Cl": 2.3, "Hg–Cl": 2.56, "Tl–Cl": 3.06}, "neighbours": {"Li": "4 Cl (1 at 2.30, 2 at 2.38 and 1 at 2.45 Å) [LiCl₄, with angles of 98, 100, 116 and 120°]", "Tl1": "7 Cl at 3.06 to 3.37 Å [1 more Cl at 3.77 Å]", "Tl2": "8 Cl at 3.11 to 3.56 Å", "Hg": "6 Cl at 2.56 to 2.79 Å [HgCl₆ octahedron, angles 83 to 99°]", "Cl1": "1 Li at 2.30 Å and 4 Tl (2 at 3.06 and 2 at 3.11 Å)", "Cl2": "1 Hg at 2.56 Å and 4 Tl at 3.23 Å", "Cl3": "1 Li at 2.45 Å, 2 Hg at 2.79 Å and 3 Tl (1 at 3.37 and 2 at 3.46 Å)", "Cl4": "2 Hg at 2.72 Å (99° apart) and 3 Tl (2 at 3.21 and 1 at 3.23 Å)", "Cl5": "2 Li at 2.38 Å (120° apart), 1 Hg at 2.66 Å and 1 Tl at 3.56 Å"}, "shortest_distances_of_other_pairs_Å": {"Li–Hg": 3.51, "Li–Tl": 3.95, "Tl–Hg": 4.0}, "lowest_mixture_of_other_formulas": [{"formula": "Tl4HgCl6", "space_group": "P4/mnc", "share_of_atoms": 0.407, "formation_energy_eV_per_atom": -1.131, "structure_is_by_analogy": true}, {"formula": "TlHgCl3", "space_group": "Pnma", "share_of_atoms": 0.37, "formation_energy_eV_per_atom": -1.022, "structure_is_from": "the Materials Project"}, {"formula": "LiCl", "space_group": "Fm-3m", "share_of_atoms": 0.222, "formation_energy_eV_per_atom": -2.126, "structure_is_from": "the Materials Project"}], "energy_above_that_mixture_meV_per_atom": 24}, "structure": {"cell": {"a": 4.122, "b": 17.809, "c": 12.822}, "sites": [["Li", "4a", 0, 0.0576, 0], ["Tl", "4a", 0, 0.3702, 0.1313], ["Tl", "4a", 0, 0.3925, 0.7533], ["Hg", "4a", 0, 0.2924, 0.4235], ["Cl", "4a", 0, 0.004, 0.6574], ["Cl", "4a", 0, 0.1493, 0.4388], ["Cl", "4a", 0, 0.1867, 0.0671], ["Cl", "4a", 0, 0.2127, 0.7853], ["Cl", "4a", 0, 0.4413, 0.4079]], "relaxed_in": "r²SCAN+rVV10", "before_relaxation": {"source": "a calculated one from the Alexandria database", "space_group": "Cmc2_1", "cell": {"a": 4.222, "b": 18.245, "c": 13.408}, "sites": [["Li", "4a", 0, 0.0659, 0], ["Tl", "4a", 0, 0.3733, 0.1194], ["Tl", "4a", 0, 0.3857, 0.7394], ["Hg", "4a", 0, 0.2927, 0.412], ["Cl", "4a", 0, 0.0002, 0.6486], ["Cl", "4a", 0, 0.1536, 0.4257], ["Cl", "4a", 0, 0.1913, 0.0581], ["Cl", "4a", 0, 0.2084, 0.7755], ["Cl", "4a", 0, 0.4359, 0.4118]]}}, "notes_on_the_results": {"notes": ["Through its 4 Cl, Li shares edges with 2 Tl and 2 Hg, and corners with 2 Li (Li–Cl–Li 120°) and 5 Tl. Through its 7 Cl, Tl1 shares faces with 2 Tl, edges with 4 Tl and 3 Hg, and corners with 3 Li, 4 Tl and 2 Hg. Through its 8 Cl, Tl2 shares faces with 2 Tl, edges with 2 Li, 4 Tl and 3 Hg, and corners with 2 Li, 4 Tl and 3 Hg. Through its 6 Cl, Hg shares edges with 2 Li, 6 Tl and 2 Hg, and corners with 5 Tl.", "No moments survive from a start with parallel spins.", "The band gap is direct, at Γ. The valence bands are as high at the zone-boundary point k = (0, 1, 0), to within 0.01 eV. Here k is in the reciprocal axes of the conventional cell."], "on_the_method": {"known_error": "On compounds with a large volume per atom in our tests, it missed measured formation enthalpies by 0.06 eV per atom and volumes by 1.7% on average. Its competing phases and elements may have used any of our builds. Put on one zero, their energies agreed within 0.13 meV per atom in nine of ten, but about one magnetic run in fifty ended in another state."}}, "run_times": {"relaxation_and_ground_state": ["The learned potential PET-MAD, first guess at the structure, which DFT may not use (18 atoms): 12 s on 4 vCPUs (Intel Xeon).", "Our DFT code, r²SCAN+rVV10 single point, 2 runs (18 atoms, 20 k-points): 8 s and 40 s (spin-polarised) on 4 vCPUs.", "Our DFT code, r²SCAN+rVV10 relaxation, 2 runs (18 atoms): 14 s (120 k-points, 2 steps) and 21 s (20 k-points, 10 steps) on 16 vCPUs (Intel Xeon).", "Our DFT code, r²SCAN+rVV10 single point with band energies (18 atoms, 24 k-points, bands at 48 k-points): 8 s on 16 vCPUs (AMD EPYC).", "Our DFT code, r²SCAN+rVV10 single point with band energies (18 atoms, 24 k-points, bands at 8 k-points): 29 s on 4 vCPUs (Intel Xeon).", "Our DFT code, r²SCAN+rVV10+SOC single point with band energies (18 atoms, 20 k-points, bands at 9 k-points): 25 s on 16 vCPUs (Intel Xeon).", "Together these used 24 vCPU-minutes."]}}